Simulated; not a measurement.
{"formula": "GaSb", "space_group": "F-43m", "property": "the electronic permittivity and Born charges in a chosen functional, on the same structure", "method": {"name": "the electrons' response, starting from the crystal as relaxed in r²SCAN+rVV10", "program": "our DFT code", "settings": {"functional": "r2scan"}, "run_in": "r²SCAN", "as_run": ["Our DFT code calculated the response to a field by perturbation theory in r²SCAN, on the structure from r²SCAN+rVV10."], "by_quantity": ["birefringence: r²SCAN, on the structure from r²SCAN+rVV10, of the electrons alone, at long wavelengths; in size", "electronic permittivity: r²SCAN, on the structure from r²SCAN+rVV10", "refractive index: r²SCAN, on the structure from r²SCAN+rVV10, of the electrons alone, at long wavelengths"], "in_general": "Perturbation theory in the chosen functional, with no U, gives the electrons' response to a uniform field, with local fields and exchange and correlation. The structure and magnetic order stay the ground state's, so a difference between functionals is the electrons' alone. Against about 20 crystals' measurements, the mean permittivity in PBEsol was typically 10% high, in r²SCAN 4% high and in HSE06 2% off, more at narrow gaps. Our DFT code, or in a repeat VASP, gives the permittivity and the Born charges, and our own scripts impose the crystal's symmetry and the charges' sum rule, and take square roots for the indices."}, "notes": ["Our DFT code calculated the response to a field by perturbation theory in r²SCAN, on the structure from r²SCAN+rVV10."], "values": {"electronic_permittivity_in_r²SCAN": 15.17, "refractive_index_in_r²SCAN": 3.895, "birefringence_in_r²SCAN": 0}, "structure": {"cell": {"a": 6.104}, "sites": [["Ga", "4a", 0, 0, 0], ["Sb", "4c", 0.25, 0.25, 0.25]], "relaxed_in": "r²SCAN+rVV10", "starting_structure": "a calculated one from the Materials Project"}, "notes_on_the_results": {"notes": ["Electronic permittivity ε∞, with the ions held: 15.17. Well below the gap and above the vibrations, the mean gives a refractive index of 3.895.", "Born charges in e, as means over directions: Ga +1.70, Sb −1.70."]}, "run_times": {"this_calculation": ["Our DFT code, r²SCAN single point (2 atoms, 9×9×9 k-mesh): 3 s on 4 vCPUs (Intel Xeon).", "Our DFT code, r²SCAN DFPT permittivity and Born charges with their ground state (2 atoms, 9×9×9 k-mesh, 12×12×12 non-uniform k-mesh for the field's response in a reduced basis): 2.2 min on 4 vCPUs (Intel Xeon).", "Together these used 9.1 vCPU-minutes."]}}